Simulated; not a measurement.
{"series": "A molecule breaks one of a surface atom's bonds (the etchant: HF; the surface: Si₀.₅Ge₀.₅(100)-(2×1), with one H on each dimer atom; the site: 4; the bond: to *Ge (a back bond); the atom's end groups: F₂; the atom's bonds to the solid: 2; the earlier steps: 1 × HF)", "what_changes": "the proton's relay", "about": "These values are gathered from the members' own records, and the series may have further members that aren't given here. A pair of members is compared in the methods that have both. The methods disagree on it if two put it in opposite orders, each by more than any stated margin, and it's otherwise too close to tell if one is within that margin. Signs are counted likewise. A percentage is null where the mean size is within the margin. Agreement between methods doesn't show that they're right.", "quantities": [{"quantity": "the adsorption energy, in eV", "methods_and_checks": ["Plane-wave PAW DFT on slabs in the DFT code, with no zero-point terms. A learned potential proposed the structures, r²SCAN+rVV10 converged them, and any other method is a single point on those. Where 17 saddles from the same search were set against experiments, mostly for small molecules on silicon and metals, r²SCAN+rVV10's energy from the gas was off by 0.38 eV on average (70% of their mean size), and too low in 16. Against seven measured activation energies of eliminations from silanes, halodisilanes and germanes in the gas, r²SCAN+rVV10 with zero-point terms was off by 0.18 eV on average (8%), and missed our mark on the changes between like reactions (0.28 eV off, or about 100% of their mean size). On those molecules ωB97M-V (7%) and CCSD(T) (5%) met our marks. The highest step of one atom's removal didn't predict the measured activation energies of eight whole etches of Si and SiO₂, and missed our mark. Three of those, all by halogens or their atoms, had a stage for which no path to a stable product was found, and the other five were off by 0.8 eV on average (about 80%). RPBE has no dispersion term, so can put a state that dispersion binds, as it does a large adsorbed molecule, far too high. The methods' agreement is therefore also counted without it. A value “on a cluster” is a hybrid's on the slab, corrected to the named method on a cluster that is cut from it, and so isn't independent of that hybrid's."], "members": [{"member": "H₂O", "note": "Its own record lists a doubt. Its path starts with one bond already parted, for which no saddle was located.", "r²SCAN+rVV10": -0.86, "CCSD(T) on a cluster": -0.76, "HSE06-D3(BJ)": -0.75, "rev-vdW-DF2": -0.74, "RPBE": -0.11, "ωB97M-V": -0.81}, {"member": "none", "note": "Its own record lists a doubt.", "r²SCAN+rVV10": -0.3, "CCSD(T) on a cluster": -0.25, "HSE06-D3(BJ)": -0.24, "rev-vdW-DF2": -0.24, "RPBE": 0.03, "ωB97M-V": -0.28}], "agreement": {"margin": 0.03, "all methods but CCSD(T) on a cluster and RPBE": {"on_each_member's_sign": {"agree": 2, "disagree": 0}, "on_each_pair's_order": {"agree": 1, "disagree": 0}}, "all methods": {"on_each_member's_sign": {"agree": 1, "disagree": 0, "too_close_to_tell": 1}, "on_each_pair's_order": {"agree": 1, "disagree": 0}}, "HSE06-D3(BJ) against r²SCAN+rVV10": {"on_each_member's_sign": {"agree": 2, "disagree": 0}, "on_each_pair's_order": {"agree": 1, "disagree": 0}, "mean_difference": 0.085, "mean_absolute_difference_as_percent_of_the_mean_size": 14.7, "mean_absolute_difference_in_changes_between_members_as_percent_of_their_mean_size": 8.9}, "rev-vdW-DF2 against r²SCAN+rVV10": {"on_each_member's_sign": {"agree": 2, "disagree": 0}, "on_each_pair's_order": {"agree": 1, "disagree": 0}, "mean_difference": 0.09, "mean_absolute_difference_as_percent_of_the_mean_size": 15.5, "mean_absolute_difference_in_changes_between_members_as_percent_of_their_mean_size": 10.7}, "ωB97M-V against r²SCAN+rVV10": {"on_each_member's_sign": {"agree": 2, "disagree": 0}, "on_each_pair's_order": {"agree": 1, "disagree": 0}, "mean_difference": 0.035, "mean_absolute_difference_as_percent_of_the_mean_size": 6.0, "mean_absolute_difference_in_changes_between_members_as_percent_of_their_mean_size": 5.4}, "CCSD(T) on a cluster against r²SCAN+rVV10": {"on_each_member's_sign": {"agree": 2, "disagree": 0}, "on_each_pair's_order": {"agree": 1, "disagree": 0}, "mean_difference": 0.075, "mean_absolute_difference_as_percent_of_the_mean_size": 12.9, "mean_absolute_difference_in_changes_between_members_as_percent_of_their_mean_size": 8.9}, "RPBE against r²SCAN+rVV10": {"on_each_member's_sign": {"agree": 1, "disagree": 0, "too_close_to_tell": 1}, "on_each_pair's_order": {"agree": 1, "disagree": 0}, "mean_difference": 0.54, "mean_absolute_difference_as_percent_of_the_mean_size": 93.1, "mean_absolute_difference_in_changes_between_members_as_percent_of_their_mean_size": 75.0}}}, {"quantity": "the reaction energy, in eV", "methods_and_checks": ["Plane-wave PAW DFT on slabs in the DFT code, with no zero-point terms. A learned potential proposed the structures, r²SCAN+rVV10 converged them, and any other method is a single point on those. Where 17 saddles from the same search were set against experiments, mostly for small molecules on silicon and metals, r²SCAN+rVV10's energy from the gas was off by 0.38 eV on average (70% of their mean size), and too low in 16. Against seven measured activation energies of eliminations from silanes, halodisilanes and germanes in the gas, r²SCAN+rVV10 with zero-point terms was off by 0.18 eV on average (8%), and missed our mark on the changes between like reactions (0.28 eV off, or about 100% of their mean size). On those molecules ωB97M-V (7%) and CCSD(T) (5%) met our marks. The highest step of one atom's removal didn't predict the measured activation energies of eight whole etches of Si and SiO₂, and missed our mark. Three of those, all by halogens or their atoms, had a stage for which no path to a stable product was found, and the other five were off by 0.8 eV on average (about 80%). RPBE has no dispersion term, so can put a state that dispersion binds, as it does a large adsorbed molecule, far too high. The methods' agreement is therefore also counted without it. A value “on a cluster” is a hybrid's on the slab, corrected to the named method on a cluster that is cut from it, and so isn't independent of that hybrid's. A relay comes back unchanged, so it can't change this energy. Any differences here only show which forms of the surface and the product each case's search found."], "members": [{"member": "H₂O", "note": "Its own record lists a doubt.", "r²SCAN+rVV10": -1.16, "CCSD(T) on a cluster": -1.11, "HSE06-D3(BJ)": -0.94, "rev-vdW-DF2": -0.97, "RPBE": -0.64, "ωB97M-V": -1.15}, {"member": "none", "note": "Its own record lists a doubt.", "r²SCAN+rVV10": -1.16, "CCSD(T) on a cluster": -1.11, "HSE06-D3(BJ)": -0.93, "rev-vdW-DF2": -0.97, "RPBE": -0.64, "ωB97M-V": -1.15}], "agreement": {"margin": 0.03, "all methods but CCSD(T) on a cluster and RPBE": {"on_each_member's_sign": {"agree": 2, "disagree": 0}, "on_each_pair's_order": {"agree": 0, "disagree": 0, "too_close_to_tell": 1}}, "all methods": {"on_each_member's_sign": {"agree": 2, "disagree": 0}, "on_each_pair's_order": {"agree": 0, "disagree": 0, "too_close_to_tell": 1}}, "HSE06-D3(BJ) against r²SCAN+rVV10": {"on_each_member's_sign": {"agree": 2, "disagree": 0}, "on_each_pair's_order": {"agree": 0, "disagree": 0, "too_close_to_tell": 1}, "mean_difference": 0.225, "mean_absolute_difference_as_percent_of_the_mean_size": 19.4, "mean_absolute_difference_in_changes_between_members_as_percent_of_their_mean_size": null}, "rev-vdW-DF2 against r²SCAN+rVV10": {"on_each_member's_sign": {"agree": 2, "disagree": 0}, "on_each_pair's_order": {"agree": 0, "disagree": 0, "too_close_to_tell": 1}, "mean_difference": 0.19, "mean_absolute_difference_as_percent_of_the_mean_size": 16.4, "mean_absolute_difference_in_changes_between_members_as_percent_of_their_mean_size": null}, "ωB97M-V against r²SCAN+rVV10": {"on_each_member's_sign": {"agree": 2, "disagree": 0}, "on_each_pair's_order": {"agree": 0, "disagree": 0, "too_close_to_tell": 1}, "mean_difference": 0.01, "mean_absolute_difference_as_percent_of_the_mean_size": 0.9, "mean_absolute_difference_in_changes_between_members_as_percent_of_their_mean_size": null}, "CCSD(T) on a cluster against r²SCAN+rVV10": {"on_each_member's_sign": {"agree": 2, "disagree": 0}, "on_each_pair's_order": {"agree": 0, "disagree": 0, "too_close_to_tell": 1}, "mean_difference": 0.05, "mean_absolute_difference_as_percent_of_the_mean_size": 4.3, "mean_absolute_difference_in_changes_between_members_as_percent_of_their_mean_size": null}, "RPBE against r²SCAN+rVV10": {"on_each_member's_sign": {"agree": 2, "disagree": 0}, "on_each_pair's_order": {"agree": 0, "disagree": 0, "too_close_to_tell": 1}, "mean_difference": 0.52, "mean_absolute_difference_as_percent_of_the_mean_size": 44.8, "mean_absolute_difference_in_changes_between_members_as_percent_of_their_mean_size": null}}}]}